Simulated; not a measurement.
{"material": "amorphous Al₃₉Si₃₁Hf₂₁Zr₉ oxide", "nominal_atomic_percent": {"Al": 13.9, "Hf": 7.49, "O": 64.35, "Si": 11.05, "Zr": 3.21}, "how_its_cells_were_made": "The learned potential PET-MAD-S 1.6 cooled 6 melts of about 100 atoms (starting temperature 3900 to 4500 K) at 86 to 99 K/ps, with its pressure corrected to DFT's, to 45% of their starting temperature, and then to 300 K in a few ps. VASP, in r²SCAN+rVV10 without spin, then relaxed each glass's atoms and volume at 0 K. Springs kept the hot anions from pairing. So fast a quench leaves more disorder than a real glass has, and the composition may really crystallise or unmix.", "cell": "Number 3 of 6. One cell's values scatter about the glass's.", "atoms_in_the_cell": {"Al": 14, "Hf": 7, "O": 65, "Si": 11, "Zr": 4}, "structure": {"method": "A learned potential's quench, last relaxed in r²SCAN+rVV10 by our DFT code.", "cubic_cell_side_angstrom": 10.552, "positions_angstrom": {"Al": [[6.68, 8.86, 8.96], [4.99, 9.96, 1.01], [6.93, 7.4, 6.72], [4.7, 4.06, 7.83], [4.38, 0.12, 8.97], [7.8, 8.24, 0.89], [1.38, 0.61, 1.57], [3.14, 6.51, 4.4], [6.69, 3.87, 9.88], [5.43, 7.15, 3.06], [2.06, 8.9, 10.02], [10.26, 4.79, 10.04], [0.32, 2.62, 0.54], [4.84, 4.5, 2.22]], "Hf": [[0.33, 7.79, 2.37], [1.55, 6.18, 8.01], [7.48, 1.64, 8.14], [0.47, 4.2, 3.03], [9.62, 9.79, 7.43], [7.76, 1.36, 1.41], [2.66, 6.04, 0.87]], "O": [[7.49, 2.25, 10.19], [7.66, 3.13, 2.34], [5.96, 2.89, 8.44], [2.27, 4.65, 4.46], [5.77, 5.19, 8.88], [0.44, 8.79, 6.24], [8.26, 0.59, 6.38], [4.63, 8.77, 2.46], [2.14, 6.85, 5.9], [3.14, 4.06, 1.49], [3.43, 3.21, 8.78], [10.03, 6.19, 8.98], [9.28, 7.4, 1.41], [1.94, 7.96, 8.57], [7.7, 7.42, 9.72], [0.1, 3.62, 5.08], [6.44, 5.49, 2.62], [6.17, 0.46, 1.91], [0.91, 10.18, 0.06], [8.56, 9.87, 0.75], [9.96, 9.02, 9.19], [7.1, 4.18, 4.79], [7.84, 6.01, 7.4], [4.18, 6.73, 10.28], [10.4, 6.16, 6.56], [1.18, 5.88, 2.27], [4.96, 3.35, 3.52], [1.5, 4.15, 7.19], [7.05, 8.02, 2.66], [2.91, 10.49, 2.12], [4.82, 3.81, 6.13], [5.58, 7.65, 8.0], [3.72, 9.45, 10.09], [7.81, 8.73, 7.47], [8.24, 4.82, 9.84], [3.12, 0.56, 7.84], [2.24, 2.2, 5.93], [8.48, 3.25, 7.11], [6.23, 8.96, 0.15], [3.65, 5.72, 7.87], [1.56, 5.29, 9.9], [0.07, 3.17, 9.35], [8.96, 0.57, 8.96], [2.36, 8.03, 3.51], [9.1, 4.9, 3.61], [8.57, 0.92, 3.72], [5.49, 3.88, 0.64], [0.02, 6.99, 4.18], [0.59, 0.7, 7.57], [4.81, 7.0, 4.71], [6.07, 10.52, 8.41], [4.71, 1.02, 10.49], [0.3, 10.04, 2.54], [3.34, 10.07, 4.71], [9.84, 1.24, 0.69], [6.8, 9.75, 4.68], [4.02, 6.1, 2.53], [10.22, 4.15, 1.12], [1.91, 1.9, 0.01], [0.92, 2.29, 2.34], [9.18, 9.05, 3.99], [1.76, 7.86, 0.85], [7.56, 7.25, 5.11], [6.3, 1.76, 5.19], [0.35, 0.47, 4.94]], "Si": [[8.4, 6.19, 8.95], [3.3, 9.35, 3.25], [5.68, 3.25, 4.93], [7.66, 8.49, 4.09], [0.59, 7.28, 5.61], [7.44, 0.65, 4.98], [1.65, 3.69, 5.63], [9.94, 10.5, 3.81], [9.78, 10.33, 10.26], [4.75, 6.46, 8.82], [7.59, 4.47, 3.18]], "Zr": [[8.95, 4.66, 5.94], [2.04, 0.16, 6.06], [1.59, 2.29, 8.3], [3.82, 2.73, 0.12]]}}, "density": {"method": "The volume that VASP's r²SCAN+rVV10 gave after the learned potential's quench.", "known_error": "It was 4% from the measured density (root mean square) in 45 oxide glasses and dense films.", "g_per_cm3": 4.72}, "thermal_conductivity": {"method": "Calculated by the harmonic theory of Allen and Feldman, in r²SCAN+rVV10 without spin, by our plane-wave PAW DFT code. That relaxed the cell's atoms again at its volume, to 0.003 eV/Å, and found its force constants by perturbation theory, at 500 eV and Γ. They were interpolated to 4×4×4 wavevectors, with the long-ranged forces of the Born charges. A mode's diffusivity sums its couplings to the others by the heat flux, and we gave that sum's delta function a Gaussian's standard deviation of 1.4 meV, which is four spacings of the lower half of the modes. The modes have Bose–Einstein statistics, and the structure is frozen at every temperature. Anharmonicity, the long free paths of sound waves, any electrons' heat and a film's interfaces are left out.", "known_error": "It usually reads low, and it failed its check on films. For about 55 bulk oxide glasses at room temperature, it gave a median 0.8 of the measured value, and 0.65 to 1.1 for eight in ten. About a quarter of those were measured as diffusivities, which we multiplied by our own heat capacities. For 19 oxide and nitride films the median was 0.8 too, but that range was 0.5 to 1.6, and it predicted the changes between one laboratory's films no better than assuming none. In–Zn and In–Ga–Zn oxides read 0.45 to 0.75, and no oxide of Hf or Zr could be checked. Other temperatures are nearly unchecked, and the cold values can be much lower still, as Si₃N₄'s was at 100 K.", "at_300_k_w_per_m_k": 0.871, "along_x_y_and_z_at_300_k_w_per_m_k": [0.858, 0.896, 0.859], "by_temperature_w_per_m_k": {"100 K": 0.376, "150 K": 0.556, "200 K": 0.693, "250 K": 0.795, "300 K": 0.871, "400 K": 0.971, "500 K": 1.03, "600 K": 1.07}}, "dielectric_response": {"method": "Perturbation theory in r²SCAN+rVV10 by our DFT code, on a shifted 2×2×2 mesh, with the ions' part from the harmonic modes at Γ. One soft mode can dominate that part in a cell.", "known_error": "These weren't themselves checked against measurements. In 356 oxide cells both constants were a median 2% above those of a method in VASP, whose static constant erred by about 25% against measured oxides. That one was 1.6 to 1.8 times too high for five of nine films with much La or Zr, and only 0.4 to 0.6 of the four highest measured constants, those of Nb₂O₅, SrTa₂O₆, LaLuO₃ and a bismuth borate.", "electronic_dielectric_constant": 3.25, "static_dielectric_constant": 11.1, "mean_born_charges_e": {"Al": 2.99, "Hf": 4.7, "O": -2.01, "Si": 3.38, "Zr": 4.63}}, "run_times": ["r²SCAN+rVV10 relaxation, perturbation theory with a field and Allen–Feldman sums in our DFT code (101 atoms): 473 s on 16 vCPUs (AMD EPYC)."]}